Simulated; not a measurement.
{"series": "on α-cristobalite SiO₂(101) with 4.9 single silanols per nm²: first HfCl₄ binds at O–H and loses Cl as HCl; and in this step HY replaces the grafted group's Cl with Y, releasing HCl", "what_changes": "the molecule HY", "about": "These values are gathered from the members' own records, and the series may have further members that aren't given here. A pair of members is compared in the methods that have both. The methods disagree on it if two put it in opposite orders, each by more than any stated margin, and it's otherwise too close to tell if one is within that margin. Signs are counted likewise. A percentage is null where the mean size is within the margin. Agreement between methods doesn't show that they're right.", "quantities": [{"quantity": "the barrier from the lowest earlier minimum on the surface to the saddle, in eV"}, {"quantity": "the largest rise on the whole way from the reactants to the products, any desorption included, in eV"}, {"quantity": "the saddle's energy from the gas, in eV"}, {"quantity": "the adsorption energy, in eV", "methods_and_checks": ["Plane-wave PAW DFT on slabs in the DFT code, with no zero-point terms. A learned potential proposed the structures, r²SCAN+rVV10 converged them, and any other method is a single point on those. This sort of step missed our check against measurements. Against 4 measured apparent activation energies, of silanes with silica's OH and of water with Al–CH₃, with zero-point terms added, r²SCAN+rVV10 was off by 0.27 eV on average (31% of their mean size), and too low in 2. On the same structures the error was 0.26 eV (30%) in HSE06-D3(BJ), 0.28 eV (33%) in rev-vdW-DF2, 0.48 eV (56%) in RPBE. Of 5 differences over 0.3 eV between those cases, r²SCAN+rVV10 had the right sign in 3, and was off by 0.45 eV (55%) on average. One reference was measured in supercritical CO₂, and one is our slope through two measured rates. No barrier of a metal precursor, or on a nitride, was checked. As a rough test of energies, one molecule's ligand exchanges in r²SCAN+rVV10 released this share of a whole cycle's measured heat, which includes the film's condensation: 72% for Al₂O₃. RPBE has no dispersion term, so can put a state that dispersion binds, as it does a large adsorbed molecule, far too high. The methods' agreement is therefore also counted without it."], "members": [{"member": "AcOH", "r²SCAN+rVV10": -1.32, "HSE06-D3(BJ)": -1.24, "rev-vdW-DF2": -1.17, "RPBE": -0.41, "ωB97M-V": -1.31}, {"member": "HCOOH", "note": "Its own record lists a doubt.", "r²SCAN+rVV10": -1.11, "HSE06-D3(BJ)": -1.01, "rev-vdW-DF2": -0.95, "RPBE": -0.32, "ωB97M-V": -1.09}, {"member": "H₂", "r²SCAN+rVV10": -0.07, "HSE06-D3(BJ)": -0.1, "rev-vdW-DF2": -0.08, "RPBE": 0.01, "ωB97M-V": -0.09}, {"member": "H₂O", "r²SCAN+rVV10": -1.04, "HSE06-D3(BJ)": -0.95, "rev-vdW-DF2": -0.92, "RPBE": -0.51, "ωB97M-V": -1.01}, {"member": "H₂O₂", "r²SCAN+rVV10": -1.03, "HSE06-D3(BJ)": -0.85, "rev-vdW-DF2": -0.9, "RPBE": -0.25, "ωB97M-V": -0.95}, {"member": "H₂S", "note": "Its own record lists a doubt.", "r²SCAN+rVV10": -0.55, "HSE06-D3(BJ)": -0.53, "rev-vdW-DF2": -0.47, "RPBE": -0.03, "ωB97M-V": -0.54}, {"member": "H₂Se", "note": "Its own record lists a doubt.", "r²SCAN+rVV10": -0.51, "HSE06-D3(BJ)": -0.51, "rev-vdW-DF2": -0.44, "RPBE": 0.01, "ωB97M-V": -0.49}, {"member": "MeNH₂", "note": "Its own record lists a doubt.", "r²SCAN+rVV10": -1.36, "HSE06-D3(BJ)": -1.33, "rev-vdW-DF2": -1.26, "RPBE": -0.69, "ωB97M-V": -1.38}, {"member": "MeOH", "r²SCAN+rVV10": -1.19, "HSE06-D3(BJ)": -1.1, "rev-vdW-DF2": -1.08, "RPBE": -0.45, "ωB97M-V": -1.2}, {"member": "Me₂NNH₂", "note": "Its own record lists a doubt.", "r²SCAN+rVV10": -1.22, "HSE06-D3(BJ)": -1.18, "rev-vdW-DF2": -1.06, "RPBE": -0.16, "ωB97M-V": -1.28}, {"member": "NH₃", "note": "Its own record lists a doubt.", "r²SCAN+rVV10": -1.25, "HSE06-D3(BJ)": -1.22, "rev-vdW-DF2": -1.15, "RPBE": -0.74, "ωB97M-V": -1.25}, {"member": "N₂H₄", "note": "Its own record lists a doubt.", "r²SCAN+rVV10": -1.46, "HSE06-D3(BJ)": -1.38, "rev-vdW-DF2": -1.34, "RPBE": -0.7, "ωB97M-V": -1.38}, {"member": "glycol", "note": "Its own record lists a doubt.", "r²SCAN+rVV10": -1.6, "HSE06-D3(BJ)": -1.49, "rev-vdW-DF2": -1.44, "RPBE": -0.54, "ωB97M-V": -1.57}, {"member": "iPrOH", "r²SCAN+rVV10": -1.24, "HSE06-D3(BJ)": -1.18, "rev-vdW-DF2": -1.12, "RPBE": -0.3, "ωB97M-V": -1.28}, {"member": "tBuOH", "r²SCAN+rVV10": -1.16, "HSE06-D3(BJ)": -1.12, "rev-vdW-DF2": -1.04, "RPBE": -0.05, "ωB97M-V": -1.23}], "agreement": {"margin": 0.03, "all methods but RPBE": {"on_each_member's_sign": {"agree": 15, "disagree": 0}, "on_each_pair's_order": {"agree": 91, "disagree": 0, "too_close_to_tell": 14}}, "all methods": {"on_each_member's_sign": {"agree": 12, "disagree": 0, "too_close_to_tell": 3}, "on_each_pair's_order": {"agree": 71, "disagree": 19, "too_close_to_tell": 15}}, "HSE06-D3(BJ) against r²SCAN+rVV10": {"on_each_member's_sign": {"agree": 15, "disagree": 0}, "on_each_pair's_order": {"agree": 97, "disagree": 0, "too_close_to_tell": 8}, "mean_difference": 0.0613, "mean_absolute_difference_as_percent_of_the_mean_size": 6.1, "mean_absolute_difference_in_changes_between_members_as_percent_of_their_mean_size": 13.6}, "rev-vdW-DF2 against r²SCAN+rVV10": {"on_each_member's_sign": {"agree": 15, "disagree": 0}, "on_each_pair's_order": {"agree": 95, "disagree": 0, "too_close_to_tell": 10}, "mean_difference": 0.113, "mean_absolute_difference_as_percent_of_the_mean_size": 10.6, "mean_absolute_difference_in_changes_between_members_as_percent_of_their_mean_size": 10.8}, "ωB97M-V against r²SCAN+rVV10": {"on_each_member's_sign": {"agree": 15, "disagree": 0}, "on_each_pair's_order": {"agree": 95, "disagree": 0, "too_close_to_tell": 10}, "mean_difference": 0.004, "mean_absolute_difference_as_percent_of_the_mean_size": 3.1, "mean_absolute_difference_in_changes_between_members_as_percent_of_their_mean_size": 11.7}, "RPBE against r²SCAN+rVV10": {"on_each_member's_sign": {"agree": 12, "disagree": 0, "too_close_to_tell": 3}, "on_each_pair's_order": {"agree": 76, "disagree": 18, "too_close_to_tell": 11}, "mean_difference": 0.732, "mean_absolute_difference_as_percent_of_the_mean_size": 68.2, "mean_absolute_difference_in_changes_between_members_as_percent_of_their_mean_size": 72.3}}}, {"quantity": "the reaction energy, in eV", "methods_and_checks": ["Plane-wave PAW DFT on slabs in the DFT code, with no zero-point terms. A learned potential proposed the structures, r²SCAN+rVV10 converged them, and any other method is a single point on those. This sort of step missed our check against measurements. Against 4 measured apparent activation energies, of silanes with silica's OH and of water with Al–CH₃, with zero-point terms added, r²SCAN+rVV10 was off by 0.27 eV on average (31% of their mean size), and too low in 2. On the same structures the error was 0.26 eV (30%) in HSE06-D3(BJ), 0.28 eV (33%) in rev-vdW-DF2, 0.48 eV (56%) in RPBE. Of 5 differences over 0.3 eV between those cases, r²SCAN+rVV10 had the right sign in 3, and was off by 0.45 eV (55%) on average. One reference was measured in supercritical CO₂, and one is our slope through two measured rates. No barrier of a metal precursor, or on a nitride, was checked. As a rough test of energies, one molecule's ligand exchanges in r²SCAN+rVV10 released this share of a whole cycle's measured heat, which includes the film's condensation: 72% for Al₂O₃. RPBE has no dispersion term, so can put a state that dispersion binds, as it does a large adsorbed molecule, far too high. The methods' agreement is therefore also counted without it."], "members": [{"member": "AcOH", "r²SCAN+rVV10": -0.36, "HSE06-D3(BJ)": -0.27, "rev-vdW-DF2": -0.31, "RPBE": -0.04, "ωB97M-V": -0.4}, {"member": "HCOOH", "note": "Its own record lists a doubt.", "r²SCAN+rVV10": -0.17, "HSE06-D3(BJ)": -0.05, "rev-vdW-DF2": -0.11, "RPBE": 0.08, "ωB97M-V": -0.2}, {"member": "H₂", "r²SCAN+rVV10": 1.98, "HSE06-D3(BJ)": 1.86, "rev-vdW-DF2": 1.89, "RPBE": 1.66, "ωB97M-V": 1.87}, {"member": "H₂O", "r²SCAN+rVV10": 0.22, "HSE06-D3(BJ)": 0.26, "rev-vdW-DF2": 0.19, "RPBE": 0.14, "ωB97M-V": 0.24}, {"member": "H₂O₂", "r²SCAN+rVV10": -0.08, "HSE06-D3(BJ)": 0.1, "rev-vdW-DF2": -0.05, "RPBE": 0.12, "ωB97M-V": -0.02}, {"member": "H₂S", "note": "Its own record lists a doubt.", "r²SCAN+rVV10": 0.61, "HSE06-D3(BJ)": 0.56, "rev-vdW-DF2": 0.57, "RPBE": 0.6, "ωB97M-V": 0.63}, {"member": "H₂Se", "note": "Its own record lists a doubt.", "r²SCAN+rVV10": 0.54, "HSE06-D3(BJ)": 0.45, "rev-vdW-DF2": 0.52, "RPBE": 0.56, "ωB97M-V": 0.55}, {"member": "MeNH₂", "note": "Its own record lists a doubt. In RPBE another of its products lies lower.", "r²SCAN+rVV10": 0.77, "HSE06-D3(BJ)": 0.77, "rev-vdW-DF2": 0.72, "RPBE": 0.9, "ωB97M-V": 0.76}, {"member": "MeOH", "r²SCAN+rVV10": 0.03, "HSE06-D3(BJ)": 0.09, "rev-vdW-DF2": 0.0, "RPBE": 0.18, "ωB97M-V": 0.03}, {"member": "Me₂NNH₂", "note": "Its own record lists a doubt.", "r²SCAN+rVV10": 0.2, "HSE06-D3(BJ)": 0.22, "rev-vdW-DF2": 0.22, "RPBE": 0.67, "ωB97M-V": 0.16}, {"member": "NH₃", "note": "Its own record lists a doubt.", "r²SCAN+rVV10": 0.82, "HSE06-D3(BJ)": 0.83, "rev-vdW-DF2": 0.77, "RPBE": 0.73, "ωB97M-V": 0.82}, {"member": "N₂H₄", "note": "Its own record lists a doubt. In RPBE another of its products lies lower.", "r²SCAN+rVV10": 0.31, "HSE06-D3(BJ)": 0.38, "rev-vdW-DF2": 0.31, "RPBE": 0.54, "ωB97M-V": 0.32}, {"member": "glycol", "note": "Its own record lists a doubt.", "r²SCAN+rVV10": -0.69, "HSE06-D3(BJ)": -0.56, "rev-vdW-DF2": -0.63, "RPBE": -0.19, "ωB97M-V": -0.7}, {"member": "iPrOH", "r²SCAN+rVV10": -0.1, "HSE06-D3(BJ)": -0.08, "rev-vdW-DF2": -0.12, "RPBE": 0.17, "ωB97M-V": -0.11}, {"member": "tBuOH", "r²SCAN+rVV10": -0.15, "HSE06-D3(BJ)": -0.11, "rev-vdW-DF2": -0.15, "RPBE": 0.3, "ωB97M-V": -0.17}], "agreement": {"margin": 0.03, "all methods but RPBE": {"on_each_member's_sign": {"agree": 13, "disagree": 1, "too_close_to_tell": 1}, "on_each_pair's_order": {"agree": 99, "disagree": 0, "too_close_to_tell": 6}}, "all methods": {"on_each_member's_sign": {"agree": 10, "disagree": 4, "too_close_to_tell": 1}, "on_each_pair's_order": {"agree": 87, "disagree": 12, "too_close_to_tell": 6}}, "HSE06-D3(BJ) against r²SCAN+rVV10": {"on_each_member's_sign": {"agree": 13, "disagree": 1, "too_close_to_tell": 1}, "on_each_pair's_order": {"agree": 99, "disagree": 0, "too_close_to_tell": 6}, "mean_difference": 0.0347, "mean_absolute_difference_as_percent_of_the_mean_size": 14.8, "mean_absolute_difference_in_changes_between_members_as_percent_of_their_mean_size": 13.5}, "rev-vdW-DF2 against r²SCAN+rVV10": {"on_each_member's_sign": {"agree": 14, "disagree": 0, "too_close_to_tell": 1}, "on_each_pair's_order": {"agree": 100, "disagree": 0, "too_close_to_tell": 5}, "mean_difference": -0.00733, "mean_absolute_difference_as_percent_of_the_mean_size": 7.8, "mean_absolute_difference_in_changes_between_members_as_percent_of_their_mean_size": 7.5}, "ωB97M-V against r²SCAN+rVV10": {"on_each_member's_sign": {"agree": 13, "disagree": 0, "too_close_to_tell": 2}, "on_each_pair's_order": {"agree": 102, "disagree": 0, "too_close_to_tell": 3}, "mean_difference": -0.01, "mean_absolute_difference_as_percent_of_the_mean_size": 5.5, "mean_absolute_difference_in_changes_between_members_as_percent_of_their_mean_size": 5.9}, "RPBE against r²SCAN+rVV10": {"on_each_member's_sign": {"agree": 10, "disagree": 4, "too_close_to_tell": 1}, "on_each_pair's_order": {"agree": 89, "disagree": 9, "too_close_to_tell": 7}, "mean_difference": 0.166, "mean_absolute_difference_as_percent_of_the_mean_size": 49.6, "mean_absolute_difference_in_changes_between_members_as_percent_of_their_mean_size": 38.8}}}]}